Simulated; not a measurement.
{"property": "hyperfine couplings of a paramagnetic defect, as ESR and ENDOR would see them", "host": "3C-SiC", "formula": "SiC", "defect": "O on a site of C", "symbol": "O_C", "charge": 1, "spin_S": "1/2", "method": "Every coupling is calculated by DFT, and not measured, in the plane-wave PAW program VASP 6.6.1 (a patched build), with the tensors as in Szász, Hornos, Marsman and Gali (Phys. Rev. B 88, 075202). Each is under its method's name: the screened hybrid HSE06; DD-PBE0, an unscreened hybrid with a share of 1/ε∞ = 0.153 of exact exchange (with ε∞ from r²SCAN in our DFT code); the meta-GGA r²SCAN; or the GGA PBEsol. With less exact exchange a trapped carrier tends to spread further. The cell has 216 sites, on r²SCAN's lattice from our DFT code, with the Γ point alone, a cutoff of 400 eV and the PAW files C, O and Si_GW. The starting structure and the spin came from an earlier search over sites, shapes and spins, in r²SCAN and HSE06 in our DFT code. HSE06 relaxed it at that spin, aiming at forces under 0.05 eV/Å. Each method was then made self-consistent at that one structure and spin, from HSE06's orbitals. The contact term includes VASP's perturbative term for the core's polarisation at C and O, which VASP finds with a GGA's potential in every method. It leaves out the frozen core's polarisation at Si. The calculation is scalar-relativistic, with no spin–orbit coupling, and so has no g shift and no orbital term. It has no vibrations either. Nuclear spins, moments and abundances are from EasySpin's table, after Stone (IAEA INDC(NDS)-0658 and 0650).", "lab_check": "For nuclei other than transition-metal guests' own, the method passed its check against 73 measured couplings of 45 centres: HSE06's median error in a coupling's size was 7%, with 65 within 30%. DD-PBE0's was 7%, r²SCAN's 10% and PBEsol's 19%. HSE06's median error in 16 measured quadrupole couplings' sizes was 8%, and 58 of 71 centres had the point group of their source's model. Signs weren't checked, and many of the measured values were read from abstracts or from others' tables. Another 8 measured centres have no finished calculation.", "known_error": "In tests in HSE06 on a few centres, the largest coupling of the atom with the most spin changed by up to 7% in a cell twice as large (5 centres, in SiC, AlN, Si₃N₄ and HfO₂), by up to 3% with a higher cutoff and finer grids (9 centres), and by under 1% when relaxed further (10). In the first two of those tests, weaker couplings changed by up to 11% and 6%. All of those were at the Γ point. For five more centres in smaller cells of InGaZnO₄, In₂O₃ and ZnO, three of them at a mean-value point, the higher cutoff and finer grids changed none by over 4%. In narrower gaps the spin reaches further, and the errors are larger: for Se⁺ in Si, in PBEsol, 512 sites on a mesh changed the nearest Si's coupling by about 20%, and a weaker one by over a factor of two. Each PAW file was tested on a few small radicals or free ions, against all-electron X2C in PySCF in the same functional, with the coupling's operator by our own code. Each isotope below has VASP's error in a for the worst test with s-like spin, and for the worst with pure p or d spin, whose a comes from polarisation alone, where there was such a test. Those errors are percentages of the all-electron HSE06 value, and a positive one lies on the side away from zero. With p or d spin, much of r²SCAN's and PBEsol's difference from HSE06 in a is this error in the core's treatment, so b and the atoms' spins compare the functionals more fairly. The field gradients weren't tested in that way. Quadrupole couplings of B, Zn, Ga, Ge and In may be somewhat off. Searching 61 defects again, with three times the random moves, found a lower state at 7 of their 183 stable charges (4%).", "definitions": "Couplings are for H = S·A·I, with the state's whole spin S, and include the sign of the isotope's magnetic moment. The isotropic part a is the contact term. The axial part b is half of the dipolar principal value of largest size, so an axial tensor has a + 2b along its axis and a − b across it. At g = 2, 28.0 MHz splits a line by 1 mT. Vzz is the electric field gradient's principal value of largest size, and η is |Vxx − Vyy|/|Vzz|. In the methods other than HSE06, b and Vzz are from the principal values whose axes lie nearest to HSE06's. An atom's spin is the net spin, in electrons, of all the space that is nearer to it than to any other atom, so a vacancy's is shared among its neighbours. The parts by angular momentum are those within its PAW sphere, which misses much of a diffuse orbital and can take in some of a neighbour's. Places are in Å from the defect's middle. They and the axes are in the Cartesian frame of the primitive cell below. A small v is a vacancy.", "notes": ["In HSE06 32% of the net spin lies on the half of the cell's atoms that are furthest from the defect and from its main spins, so the cell is too small for this state, and its couplings would be quite different in a real crystal.", "No mesh was run in this host to show the one k-point's error. In most centres in 4H-SiC a mesh moves some shell's coupling by over a tenth in PBEsol, so some here are probably as rough."], "structure_in_HSE06": {"in_words": "One O lies on a 4-fold site of C, with 4 Si at 1.99 to 2.02 Å.", "atoms_as_element_x_y_z_spin": ["O 0.00 0.00 0.00 0.02", "Si 1.15 1.15 -1.15 0.04", "Si 1.16 -1.17 1.17 0.04", "Si -1.17 -1.17 -1.16 0.04", "Si -1.17 1.16 1.17 0.04"]}, "spin_on_all_atoms_by_element": {"HSE06": {"C": 0.2, "O": 0.02, "Si": 0.78}, "DD-PBE0": {"C": 0.2, "O": 0.02, "Si": 0.78}, "r²SCAN": {"C": 0.21, "O": 0.02, "Si": 0.77}, "PBEsol": {"C": 0.23, "O": 0.02, "Si": 0.74}}, "isotopes": {"¹⁷O": {"I": "5/2", "γ/2π_MHz/T": -5.774, "Q_barn": -0.0256, "natural_abundance_percent": 0.038, "tests_on_radicals": {"with s-like spin": {"all_electron_a_in_HSE06_MHz": -275, "VASP's_error_percent": {"HSE06": 3, "r²SCAN": 15, "PBEsol": 6}}, "with pure p spin": {"all_electron_a_in_HSE06_MHz": -58.8, "VASP's_error_percent": {"HSE06": 5, "r²SCAN": 69}}, "VASP's_error_in_b_in_HSE06_percent": 2}}, "²⁹Si": {"I": "1/2", "γ/2π_MHz/T": -8.465, "natural_abundance_percent": 4.6832, "tests_on_radicals": {"with s-like spin": {"all_electron_a_in_HSE06_MHz": -416, "VASP's_error_percent": {"HSE06": 1, "r²SCAN": -5, "PBEsol": 2}}, "with pure p spin": {"all_electron_a_in_HSE06_MHz": -145, "VASP's_error_percent": {"HSE06": 3, "r²SCAN": -15, "PBEsol": 8}}, "VASP's_error_in_b_in_HSE06_percent": -1}}, "¹³C": {"I": "1/2", "γ/2π_MHz/T": 10.708, "natural_abundance_percent": 1.07, "tests_on_radicals": {"with s-like spin": {"all_electron_a_in_HSE06_MHz": 288, "VASP's_error_percent": {"HSE06": 1, "r²SCAN": 9, "PBEsol": 5}}, "with pure p spin": {"all_electron_a_in_HSE06_MHz": 83.2, "VASP's_error_percent": {"HSE06": 5, "r²SCAN": 40}}, "VASP's_error_in_b_in_HSE06_percent": 3}}}, "about_the_shells": "No symmetry was imposed on the runs. The approximate point group has those of the crystal's operations that keep the nearby atoms within 0.07 Å (0.2 Å in a flexible network, if its bonds match), and the main spins and their couplings within 15%, in HSE06 or on a mesh if one was run. Spins and tensors are averaged over it, since the supercell and its k-point often have less symmetry than the defect. Where they split like nuclei by more than that, the group found is too low. A shell is the nuclei of one element that lie about as far from the defect's middle and whose principal values match within about 5% of the largest, by symmetry or by chance. Its values are their mean, and its place, neighbours and axis are those of one of them. Only the defect's own atoms, those with the most spin and the most strongly coupled are given, and none that lies nearly as close to the defect's image in the next cell. The values are for one frozen structure, whose spin can be gathered on fewer atoms than ESR finds. A real centre that hops or tunnels between like distortions shows their average, and one on another of the host's sites may differ.", "approximate_point_group": "Td", "shells": [{"nucleus": "¹⁷O", "count": 1, "role": "the defect's own", "place_Å": "0.00 0.00 0.00", "from_the_nearest_atom_with_the_most_spin_Å": 1.99, "neighbours": "4 Si at 1.99 to 2.02 Å", "spin_on_each_atom": {"HSE06": 0.02, "DD-PBE0": 0.02, "r²SCAN": 0.02, "PBEsol": 0.019}, "spin_in_its_sphere_in_HSE06": {"s": 0.012, "p": -0.004}, "isotropic_a_MHz": {"DD-PBE0": -114, "r²SCAN": -113}, "core's_part_of_a_in_HSE06_MHz": -3.27, "axial_b_MHz": {"HSE06": 0.0, "DD-PBE0": 0.0, "r²SCAN": 0.0, "PBEsol": 0.0}, "quadrupole_coupling_eQVzz/h_MHz": {"HSE06": 0.0, "DD-PBE0": 0.0, "r²SCAN": 0.0, "PBEsol": 0.0}}, {"nucleus": "²⁹Si", "count": 4, "role": "the one with the most spin in HSE06", "place_Å": "-1.17 1.16 1.17", "neighbours": "3 C at 1.84 Å and 1 O at 2.02 Å", "spin_on_each_atom": {"HSE06": 0.039, "DD-PBE0": 0.039, "r²SCAN": 0.039, "PBEsol": 0.034}, "spin_in_its_sphere_in_HSE06": {"s": 0.001, "p": 0.016, "d": 0.001}, "isotropic_a_MHz": {"DD-PBE0": -8.46, "r²SCAN": -15.3}, "axial_b_MHz": {"HSE06": -5.25, "DD-PBE0": -5.26, "r²SCAN": -5.29, "PBEsol": -4.76}, "principal_values_in_HSE06_MHz": [-19.6, -3.81, -3.81], "axis_of_b_in_HSE06": "-0.58 0.58 0.58"}, {"nucleus": "¹³C", "count": 12, "place_Å": "4.35 -4.36 0.00", "from_the_nearest_atom_with_the_most_spin_Å": 4.66, "neighbours": "4 Si at 1.88 to 1.89 Å", "spin_on_each_atom": {"HSE06": 0.003, "DD-PBE0": 0.004, "r²SCAN": 0.004, "PBEsol": 0.004}, "spin_in_its_sphere_in_HSE06": {"s": 0.003}, "isotropic_a_MHz": {"r²SCAN": 18.9}, "core's_part_of_a_in_HSE06_MHz": 0.54, "axial_b_MHz": {"HSE06": 0.03, "DD-PBE0": 0.03, "r²SCAN": 0.04, "PBEsol": 0.04}, "principal_values_in_HSE06_MHz": [19.2]}, {"nucleus": "¹³C", "count": 6, "place_Å": "-0.01 0.00 4.36", "from_the_nearest_atom_with_the_most_spin_Å": 3.59, "neighbours": "4 Si at 1.88 to 1.89 Å", "spin_on_each_atom": {"HSE06": 0.003, "DD-PBE0": 0.003, "r²SCAN": 0.003, "PBEsol": 0.003}, "spin_in_its_sphere_in_HSE06": {"s": 0.002}, "isotropic_a_MHz": {"DD-PBE0": 17.3, "r²SCAN": 16.9}, "core's_part_of_a_in_HSE06_MHz": 0.57, "axial_b_MHz": {"HSE06": -0.03, "DD-PBE0": -0.03, "r²SCAN": -0.03, "PBEsol": -0.03}, "principal_values_in_HSE06_MHz": [17.4]}, {"nucleus": "¹³C", "count": 8, "place_Å": "-4.36 4.35 4.36", "from_the_nearest_atom_with_the_most_spin_Å": 5.53, "neighbours": "4 Si at 1.89 Å", "spin_on_each_atom": {"HSE06": 0.002, "DD-PBE0": 0.002, "r²SCAN": 0.002, "PBEsol": 0.002}, "spin_in_its_sphere_in_HSE06": {"s": 0.002}, "isotropic_a_MHz": {"DD-PBE0": 13.5, "r²SCAN": 13.6}, "core's_part_of_a_in_HSE06_MHz": 0.41, "axial_b_MHz": {"HSE06": 0.01, "DD-PBE0": 0.01, "r²SCAN": 0.01, "PBEsol": 0.01}}, {"nucleus": "²⁹Si", "count": 12, "place_Å": "3.27 -1.10 -1.09", "from_the_nearest_atom_with_the_most_spin_Å": 3.09, "neighbours": "4 C at 1.87 to 1.89 Å", "spin_on_each_atom": {"HSE06": 0.01, "DD-PBE0": 0.01, "r²SCAN": 0.01, "PBEsol": 0.009}, "spin_in_its_sphere_in_HSE06": {"p": 0.002, "d": 0.001}, "isotropic_a_MHz": {"DD-PBE0": -0.61, "r²SCAN": -2.04}, "axial_b_MHz": {"HSE06": -0.68, "DD-PBE0": -0.68, "PBEsol": -0.63}, "principal_values_in_HSE06_MHz": [-2.08, -0.08, 0.01], "axis_of_b_in_HSE06": "0.71 0.50 0.50"}, {"nucleus": "²⁹Si", "count": 12, "place_Å": "3.27 -3.28 1.10", "from_the_nearest_atom_with_the_most_spin_Å": 2.99, "neighbours": "4 C at 1.88 to 1.92 Å", "spin_on_each_atom": {"HSE06": 0.009, "DD-PBE0": 0.009, "r²SCAN": 0.009, "PBEsol": 0.009}, "spin_in_its_sphere_in_HSE06": {"p": 0.001, "d": 0.002}, "isotropic_a_MHz": {"DD-PBE0": -0.9, "r²SCAN": -1.96}, "axial_b_MHz": {"HSE06": -0.38, "DD-PBE0": -0.38, "r²SCAN": -0.4, "PBEsol": -0.36}, "principal_values_in_HSE06_MHz": [-0.58, -0.5], "axis_of_b_in_HSE06": "-0.29 0.29 0.91"}, {"nucleus": "¹³C", "count": 12, "place_Å": "-2.18 2.17 4.36", "from_the_nearest_atom_with_the_most_spin_Å": 3.5, "neighbours": "4 Si at 1.88 to 1.89 Å", "spin_on_each_atom": {"HSE06": 0.002, "DD-PBE0": 0.002, "r²SCAN": 0.002, "PBEsol": 0.002}, "spin_in_its_sphere_in_HSE06": {"p": -0.001}, "isotropic_a_MHz": {"DD-PBE0": 1.61, "r²SCAN": 1.37}, "core's_part_of_a_in_HSE06_MHz": 0.29, "axial_b_MHz": {"HSE06": -0.06, "DD-PBE0": -0.05, "r²SCAN": -0.02, "PBEsol": -0.02}, "principal_values_in_HSE06_MHz": [1.61, 1.58, 1.43], "axis_of_b_in_HSE06": "0.11 -0.11 0.99"}], "agreement_between_methods": {"about": "Each is against HSE06. The overlap is 1 − Σ|s − s′|/Σ(|s| + |s′|) over all atoms, and is 1 where their spins are the same. The counts and the mean are over the shells above that have a principal value of 5 MHz or more in HSE06, and the mean is of the changes' sizes, in the principal value whose axis lies nearest to that of HSE06's largest.", "DD-PBE0": {"overlap_of_the_atoms'_spins": 0.99, "shells_with_the_same_sign_of_a": "5 of 5", "same_strongest_shell": true, "mean_change_in_the_largest_principal_value_percent": 1}, "r²SCAN": {"overlap_of_the_atoms'_spins": 0.98, "shells_with_the_same_sign_of_a": "5 of 5", "same_strongest_shell": true, "mean_change_in_the_largest_principal_value_percent": 8}, "PBEsol": {"overlap_of_the_atoms'_spins": 0.96, "shells_with_the_same_sign_of_a": "5 of 5", "same_strongest_shell": true, "mean_change_in_the_largest_principal_value_percent": 8}}, "host_crystal": {"space_group": "F-43m", "primitive_cell_Å": ["2.1783 -2.1783 0.0000", "-2.1783 0.0000 -2.1783", "2.1783 2.1783 0.0000"], "supercell_matrix": [[-3, 0, 3], [-3, 0, -3], [-3, -6, -3]], "nearest_image_Å": 13.1}, "run_times": ["a rough start in PBEsol or PBEsol+U, an HSE06 relaxation, and the couplings in HSE06 and then in the three other methods, in VASP (216 atoms): 4,996 s on 16 vCPUs (Intel Xeon)."]}